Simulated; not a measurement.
{"series": "Permittivity and gap: perovskite SrMO₃ with 1 Sc for M and 1 F for O in 8 formula units, in the lowest arrangement found, stress-free", "what_changes": "M", "about": "These values are gathered from the members' own records, and the series may have further members that aren't given here. A pair of members is compared in the methods that have both. The methods disagree on it if two put it in opposite orders, each by more than any stated margin, and it's otherwise too close to tell if one is within that margin. Signs are counted likewise. A percentage is null where the mean size is within the margin. Agreement between methods doesn't show that they're right.", "quantities": [{"quantity": "1000 over the mean static permittivity", "methods_and_checks": [{"for": ["Hf", "Zr"], "about": "DFT in VASP at 0 K, in small ordered cells, from structures that the learned potential PET-MAD proposed. Each functional has its own relaxations. A ferroelectric cell's permittivity is that of one frozen domain. So a dopant or strain that makes it more polar can lower it here, and yet raise it at room temperature, by bringing the Curie point nearer. No such permittivity has a check against measurements. Of the checks against measurements that bear on such cells, r²SCAN+rVV10 passed 2 and missed 1, as the members' records say. It missed the check of changes with doping and alloying. A doped cell is one arrangement in one shape of cell, either of which can decide the sign of a change."}, {"for": ["Ti"], "about": "DFT in VASP at 0 K, in small ordered cells, from structures that the learned potential PET-MAD proposed. Each functional has its own relaxations. A ferroelectric cell's permittivity is that of one frozen domain. So a dopant or strain that makes it more polar can lower it here, and yet raise it at room temperature, by bringing the Curie point nearer. No such permittivity has a check against measurements. Of the checks against measurements that bear on such cells, r²SCAN+rVV10 passed 2 and missed 3, as the members' records say. It missed the check of changes with doping and alloying. A doped cell is one arrangement in one shape of cell, either of which can decide the sign of a change. Undoped SrTiO₃ is slightly ferroelectric here in r²SCAN+rVV10 and PBEsol, but not in the LDA, so a change that undoes this can raise its permittivity. The real crystal isn't polar even when cold, because of its ions' quantum motion, which is left out here."}], "members": [{"member": "Hf", "note": "By formal charges, its ions' shifts give a polarisation in µC/cm² of 1.5 in r²SCAN+rVV10, 1.5 in PBEsol and 1.6 in the LDA.", "r²SCAN+rVV10": 39.1, "PBEsol": 36.1, "LDA": 38.9}, {"member": "Ti", "note": "By formal charges, its ions' shifts give a polarisation in µC/cm² of 11.5 in r²SCAN+rVV10, 13.3 in PBEsol and 7.8 in the LDA. Its own record lists a doubt.", "r²SCAN+rVV10": 4.1, "PBEsol": 3.8, "LDA": 3.4}, {"member": "Zr", "note": "By formal charges, its ions' shifts give a polarisation in µC/cm² of 1.7 in r²SCAN+rVV10, 1.7 in PBEsol and 1.7 in the LDA. Its own record lists a doubt.", "r²SCAN+rVV10": 32.7, "PBEsol": 30.4, "LDA": 34.0}], "agreement": {"margin": 0.5, "all methods": {"on_each_member's_sign": {"agree": 3, "disagree": 0}, "on_each_pair's_order": {"agree": 3, "disagree": 0}}, "PBEsol against r²SCAN+rVV10": {"on_each_member's_sign": {"agree": 3, "disagree": 0}, "on_each_pair's_order": {"agree": 3, "disagree": 0}, "mean_difference": -1.87, "mean_absolute_difference_as_percent_of_the_mean_size": 7.4, "mean_absolute_difference_in_changes_between_members_as_percent_of_their_mean_size": 7.7}, "LDA against r²SCAN+rVV10": {"on_each_member's_sign": {"agree": 3, "disagree": 0}, "on_each_pair's_order": {"agree": 3, "disagree": 0}, "mean_difference": 0.133, "mean_absolute_difference_as_percent_of_the_mean_size": 2.9, "mean_absolute_difference_in_changes_between_members_as_percent_of_their_mean_size": 5.7}}}, {"quantity": "the permittivity between fields of ±1 MV/cm along the most polarisable axis", "methods_and_checks": [{"for": ["Hf", "Zr"], "about": "DFT in VASP at 0 K, in small ordered cells, from structures that the learned potential PET-MAD proposed. Each functional has its own relaxations. For such cells it has no check against measurements. A doped cell is one arrangement in one shape of cell, either of which can decide the sign of a change."}, {"for": ["Ti"], "about": "DFT in VASP at 0 K, in small ordered cells, from structures that the learned potential PET-MAD proposed. Each functional has its own relaxations. Of the checks against measurements that bear on such cells, r²SCAN+rVV10 passed none and missed 1, as the members' records say. A doped cell is one arrangement in one shape of cell, either of which can decide the sign of a change."}], "members": [{"member": "Hf", "r²SCAN+rVV10": 26.3, "PBEsol": 29.2, "LDA": 27.0}, {"member": "Ti", "note": "The field switches it in r²SCAN+rVV10 and PBEsol. Its own record lists a doubt.", "r²SCAN+rVV10": 185.0, "PBEsol": 198.0, "LDA": 165.0}, {"member": "Zr", "note": "Its own record lists a doubt.", "r²SCAN+rVV10": 32.2, "PBEsol": 35.6, "LDA": 31.8}], "agreement": {"margin": 5.0, "all methods": {"on_each_member's_sign": {"agree": 3, "disagree": 0}, "on_each_pair's_order": {"agree": 2, "disagree": 0, "too_close_to_tell": 1}}, "PBEsol against r²SCAN+rVV10": {"on_each_member's_sign": {"agree": 3, "disagree": 0}, "on_each_pair's_order": {"agree": 3, "disagree": 0}, "mean_difference": 6.43, "mean_absolute_difference_as_percent_of_the_mean_size": 7.9, "mean_absolute_difference_in_changes_between_members_as_percent_of_their_mean_size": 6.4}, "LDA against r²SCAN+rVV10": {"on_each_member's_sign": {"agree": 3, "disagree": 0}, "on_each_pair's_order": {"agree": 2, "disagree": 0, "too_close_to_tell": 1}, "mean_difference": -6.57, "mean_absolute_difference_as_percent_of_the_mean_size": 8.7, "mean_absolute_difference_in_changes_between_members_as_percent_of_their_mean_size": 13.0}}}, {"quantity": "the gap, in eV", "methods_and_checks": ["DFT in VASP at 0 K, in small ordered cells, from structures that the learned potential PET-MAD proposed. Each functional has its own relaxations, but for the hybrids and any G₀W₀, which are on the r²SCAN+rVV10 structures. Of the checks against measurements that bear on such cells, HSE06 passed 1 and missed none, as the members' records say. A doped cell is one arrangement in one shape of cell, either of which can decide the sign of a change."], "members": [{"member": "Hf", "r²SCAN+rVV10": 4.7, "PBEsol": 4.13, "LDA": 4.09, "HSE06": 5.81, "dielectric-dependent hybrid": 6.38}, {"member": "Ti", "note": "Its own record lists a doubt.", "r²SCAN+rVV10": 2.34, "PBEsol": 1.98, "LDA": 1.9, "HSE06": 3.46, "dielectric-dependent hybrid": 3.52}, {"member": "Zr", "note": "Its own record lists a doubt.", "r²SCAN+rVV10": 4.24, "PBEsol": 3.72, "LDA": 3.73, "HSE06": 5.32, "dielectric-dependent hybrid": 5.79}], "agreement": {"margin": 0.02, "all methods": {"on_each_member's_sign": {"agree": 3, "disagree": 0}, "on_each_pair's_order": {"agree": 3, "disagree": 0}}, "PBEsol against r²SCAN+rVV10": {"on_each_member's_sign": {"agree": 3, "disagree": 0}, "on_each_pair's_order": {"agree": 3, "disagree": 0}, "mean_difference": -0.483, "mean_absolute_difference_as_percent_of_the_mean_size": 12.9, "mean_absolute_difference_in_changes_between_members_as_percent_of_their_mean_size": 8.9}, "LDA against r²SCAN+rVV10": {"on_each_member's_sign": {"agree": 3, "disagree": 0}, "on_each_pair's_order": {"agree": 3, "disagree": 0}, "mean_difference": -0.52, "mean_absolute_difference_as_percent_of_the_mean_size": 13.8, "mean_absolute_difference_in_changes_between_members_as_percent_of_their_mean_size": 7.2}, "HSE06 against r²SCAN+rVV10": {"on_each_member's_sign": {"agree": 3, "disagree": 0}, "on_each_pair's_order": {"agree": 3, "disagree": 0}, "mean_difference": 1.1, "mean_absolute_difference_as_percent_of_the_mean_size": 29.3, "mean_absolute_difference_in_changes_between_members_as_percent_of_their_mean_size": 1.7}, "dielectric-dependent hybrid against r²SCAN+rVV10": {"on_each_member's_sign": {"agree": 3, "disagree": 0}, "on_each_pair's_order": {"agree": 3, "disagree": 0}, "mean_difference": 1.47, "mean_absolute_difference_as_percent_of_the_mean_size": 39.1, "mean_absolute_difference_in_changes_between_members_as_percent_of_their_mean_size": 21.2}}}]}